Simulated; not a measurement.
{"formula": "Ta2PdS6", "space_group": "C2/m", "property": "surface energy and work function", "of": {"face": "(4 0 -1)", "termination": "S, with S at 0.47 Å, Ta at 1.34 Å, S at 2.09 Å and Pd at 2.64 Å beneath it as cut"}, "method": {"name": "r²SCAN+rVV10 on a slab", "program": "dft", "known_error": "In our r²SCAN tests, work functions were 0.2 eV too low on average and up to 0.7 (37 faces of 16 crystals), and five elements' mean surface energies within 21% of measurement; compounds' are untested."}, "notes": ["The surface stress is rough: in our test on one face of a metal, it went from 0.8 to 1.9 N/m with the mesh and the thickness.", "Layers, chains or molecules can stay where the learned potential left them, with forces under the limit, so the outer atoms' moves are unsure.", "The cut isn't flat, but goes round some atoms.", "The cut breaks 3.4 Ta–S (2.60 Å) bonds per nm², for the two new faces together.", "The slab is bare and stoichiometric. A learned potential (PET-OMat) chose its cut and starting positions, from which r²SCAN+rVV10 relaxed it. A reconstruction may have been missed, and no other thickness was tried.", "The values leave out spin–orbit coupling."], "caution": "The crystal's structure or ground state is in some doubt; see the notes after the results.", "values": {"surface_energy_J_per_m2": 0.33, "work_function_eV": 5.75, "tensile_surface_stress_averaged_over_directions_N_per_m": 0.5, "outer_atoms_move_out_from_slab_middle_A": {"S": -0.66}}, "structure": {"cell": {"a": 11.893, "b": 3.278, "c": 9.992, "beta": 115.71}, "sites": [["Pd", "2a", 0, 0, 0], ["Ta", "4i", 0.3151, 0, 0.7059], ["S", "4i", 0.0128, 0, 0.241], ["S", "4i", 0.2172, 0, 0.1277], ["S", "4i", 0.3397, 0, 0.4592]], "relaxed_in": "r²SCAN+rVV10", "starting_structure": "a measured one from the Crystallography Open Database", "slab": {"atoms": 36, "thickness_A": 11.8, "surface_cell": {"a": 3.28, "b": 18.28, "gamma": 84.9}}}, "ground_state": {"method": "r²SCAN+rVV10", "program": "dft", "energy_above_hull_meV_per_atom": 0, "magnetic_order": "none"}, "notes_on_the_results": {"notes": ["The remaining notes are on the crystal's structure and ground state.", "The ground state's bands, in r²SCAN+rVV10, touch or overlap only slightly, and that functional can close a real gap."]}, "run_times": {"this_property": ["The learned potential PET-OMat, first guess at the structure, which DFT may not use (9 atoms): 9 s on 4 vCPUs (AMD EPYC).", "The learned potential PET-OMat, screening and relaxations of candidate slabs, 2 runs (at most 112 atoms): 75 s (1 face) and 4.2 min (15 faces) on 16 vCPUs.", "r²SCAN+rVV10 relaxation in a fixed cell, 2 runs (cell with vacuum): 42 s (27 atoms, 44 k-points, 4 steps) and 1.7 min (36 atoms, 22 k-points, 6 steps) on 16 vCPUs (AMD EPYC).", "r²SCAN+rVV10 single point, 4 runs: from 24 s (9 atoms, 1,224 k-points) to 60 s (36 atoms, 51 k-points, cell with vacuum) on 16 vCPUs (AMD EPYC), summing to 2.6 min.", "Together these used 2.8 vCPU-hours.", "These runs were for 2 cuts of its faces together."]}}